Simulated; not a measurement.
{"formula": "FeOF", "space_group": "Pnma", "property": "phonon spectrum", "method": {"name": "harmonic phonons by finite displacements in r²SCAN+U", "program": "The DFT code for the forces and phonopy 4.13 for the interpolation, with our own scripts for the force constants and sums", "known_error": "In our tests of r²SCAN on magnetic insulators, mostly with a U, the highest optical frequency at Γ, without any longitudinal shift, was typically 1% from the measured one and at worst 35% (17 crystals), and the entropy, which lacks the spins' part, up to 22% too low (4)."}, "notes": ["The force constants are from frozen waves at 10 distinct wavevectors, on a superlattice that is at least 11 Å across.", "The LO–TO splitting is from Born charges and ε∞ found by perturbation theory with PBEsol+U, on the crystal as relaxed in PBEsol+U, with a U of 3.5 eV on Fe, so the longitudinal modes and the highest frequency are less sure than the rest.", "The sums over the modes are given whether or not the crystal survives to each temperature, and leave out anharmonicity, thermal expansion and the spins' part.", "An instability between the calculated wavevectors could be missed, as could a weak one to a uniform strain.", "The Debye temperature is that of a Debye spectrum with the same mean frequency, and can lie far from the usual one, which rests on the sound waves.", "The dispersion's lines are in the reciprocal axes of the conventional cell, and run from Γ up to the wave that doubles the primitive cell. A point with * is interpolated, which is least sure for the lowest branches, and can make a real mode imaginary. At ζ = 0 the longitudinal modes have their shift for that direction.", "Wavevectors q are in the reciprocal axes of the conventional cell.", "The remaining notes are on the crystal's structure and ground state.", "In our tests on oxides, the gap in r²SCAN with a U missed measured ones by 0.5 eV on average, and was about as often too wide as too narrow.", "r²SCAN+U can choose the wrong magnetic order, or give one to a crystal that really has none."], "caution": "The crystal's structure or ground state is in some doubt; see the notes after the results.", "structure": {"cell": {"a": 9.577, "b": 3.037, "c": 4.962}, "sites": [["Fe", "4c", 0.1572, 0.25, 0.0218], ["O", "4c", 0.2714, 0.25, 0.3282], ["F", "4c", 0.4683, 0.25, 0.6928]], "relaxed_in": "r²SCAN+U (U = 2.5 eV on Fe)", "starting_structure": "a calculated one from the Materials Project"}, "values": {"has_imaginary_modes": false, "highest_frequency_cm-1": 765, "optical_frequencies_at_gamma_cm-1": [33, 98, 139, 162, 182, 191, 193, 198, 202, 212, 224, 292, 292, 296, 296, 302, 323, 328, 358, 359, 362, 387, 399, 415, 450, 451, 482, 483, 484, 615, 615, 730, 765], "frequencies_at_zone_boundary_cm-1": {"q = (1/2, 0, 0)": [33, 33, 62, 62, 109, 109, 154, 154, 178, 178, 200, 200, 259, 259, 278, 278, 294, 294, 322, 322, 359, 359, 376, 376, 403, 403, 450, 450, 483, 483, 486, 486, 615, 615, 764, 764], "q = (1/2, 0, 1/2)": [56, 56, 100, 100, 135, 135, 173, 173, 202, 202, 212, 212, 227, 227, 252, 252, 294, 294, 308, 308, 341, 341, 360, 360, 397, 397, 426, 426, 467, 467, 467, 467, 717, 717, 746, 746], "q = (0, 0, 1/2)": [81, 81, 100, 100, 135, 135, 137, 137, 202, 202, 210, 210, 246, 246, 268, 268, 294, 294, 302, 302, 335, 335, 359, 359, 390, 390, 433, 433, 466, 466, 468, 468, 714, 714, 749, 749], "q = (0, 1/2, 1/2)": [146, 146, 147, 147, 170, 170, 197, 197, 205, 205, 246, 246, 262, 262, 264, 264, 306, 306, 316, 316, 362, 362, 374, 374, 385, 385, 405, 405, 539, 539, 539, 539, 680, 680, 680, 680], "q = (1/2, 1/2, 1/2)": [146, 146, 146, 146, 193, 193, 193, 193, 212, 212, 212, 212, 266, 266, 266, 266, 311, 311, 311, 311, 367, 367, 367, 367, 397, 397, 397, 397, 539, 539, 539, 539, 680, 680, 680, 680], "q = (0, 1/2, 0)": [161, 161, 172, 172, 174, 174, 203, 203, 204, 204, 239, 239, 262, 262, 270, 270, 307, 307, 310, 310, 362, 362, 367, 367, 376, 376, 400, 400, 562, 562, 564, 564, 669, 669, 672, 672], "q = (1/2, 1/2, 0)": [168, 168, 168, 168, 192, 192, 192, 192, 213, 213, 213, 213, 268, 268, 268, 268, 309, 309, 309, 309, 371, 371, 371, 371, 384, 384, 384, 384, 563, 563, 563, 563, 670, 670, 670, 670]}, "dispersion_cm-1": {"(ζ, 0, 0)": {"ζ = 0": [0, 0, 0, 33, 98, 139, 162, 182, 191, 193, 198, 202, 218, 224, 292, 292, 296, 302, 323, 328, 347, 359, 362, 387, 392, 415, 450, 451, 476, 482, 483, 484, 615, 615, 756, 765], "ζ = 1/4*": [20, 32, 32, 58, 87, 145, 157, 160, 182, 184, 198, 201, 235, 246, 288, 293, 296, 297, 309, 337, 349, 361, 365, 388, 393, 411, 450, 451, 481, 482, 483, 485, 615, 615, 759, 766], "ζ = 1/2": [33, 33, 62, 62, 109, 109, 154, 154, 178, 178, 200, 200, 259, 259, 278, 278, 294, 294, 322, 322, 359, 359, 376, 376, 403, 403, 450, 450, 483, 483, 486, 486, 615, 615, 764, 764]}, "(0, ζ, 0)": {"ζ = 0": [0, 0, 0, 33, 98, 139, 162, 182, 191, 193, 198, 212, 224, 255, 292, 292, 296, 296, 302, 323, 328, 358, 359, 362, 387, 399, 415, 450, 482, 483, 484, 615, 615, 641, 730, 765], "ζ = 1/4*": [104, 109, 116, 150, 163, 173, 178, 201, 207, 223, 230, 247, 276, 277, 287, 293, 301, 303, 309, 318, 329, 347, 349, 358, 359, 362, 378, 390, 516, 524, 582, 602, 624, 653, 711, 728], "ζ = 1/2": [161, 161, 172, 172, 174, 174, 203, 203, 204, 204, 239, 239, 262, 262, 270, 270, 307, 307, 310, 310, 362, 362, 367, 367, 376, 376, 400, 400, 562, 562, 564, 564, 669, 669, 672, 672]}, "(0, 0, ζ)": {"ζ = 0": [0, 0, 0, 33, 98, 139, 162, 182, 191, 193, 198, 202, 212, 224, 292, 292, 296, 296, 302, 323, 358, 359, 360, 362, 387, 399, 415, 450, 451, 482, 484, 484, 615, 730, 732, 765], "ζ = 1/4*": [33, 47, 80, 89, 101, 130, 161, 173, 175, 199, 203, 203, 226, 258, 268, 283, 293, 294, 299, 321, 330, 358, 362, 370, 382, 395, 431, 442, 457, 459, 475, 478, 671, 727, 740, 755], "ζ = 1/2": [81, 81, 100, 100, 135, 135, 137, 137, 202, 202, 210, 210, 246, 246, 268, 268, 294, 294, 302, 302, 335, 335, 359, 359, 390, 390, 433, 433, 466, 466, 468, 468, 714, 714, 749, 749]}}, "density_of_states": {"bin_width_cm-1": 40, "percent_of_modes": [0, 2, 4, 7, 10, 10, 8, 13, 9, 13, 2, 1, 3, 5, 2, 1, 3, 5, 3, 0]}, "mean_frequency_cm-1": 338, "mean_frequency_by_element_cm-1": {"Fe": 260, "O": 458, "F": 296}, "debye_temperature_of_the_mean_frequency_K": 649, "widest_gap_cm-1": 0, "zero_point_energy_meV_per_atom": 62.9, "vibrational_free_energy_meV_per_atom": {"50 K": 63, "100 K": 62, "200 K": 53, "298 K": 37, "600 K": -49, "1000 K": -219}, "vibrational_entropy_J_per_K_mol_atoms": {"50 K": 0.9, "100 K": 4.0, "200 K": 12.1, "298 K": 19.3, "600 K": 34.5, "1000 K": 46.7}, "isochoric_heat_capacity_J_per_K_mol_atoms": {"50 K": 2.1, "100 K": 7.7, "200 K": 15.8, "298 K": 19.7, "600 K": 23.4, "1000 K": 24.3}, "isochoric_specific_heat_at_298_K_J_per_g_K": 0.65, "mean_on_site_force_constant_N_per_m": {"Fe": 285, "O": 235, "F": 108}, "rms_displacement_along_one_axis_at_298_K_Å": {"Fe": 0.076, "O": 0.088, "F": 0.092}, "rms_displacement_along_one_axis_at_0_K_Å": {"Fe": 0.04, "O": 0.056, "F": 0.059}, "rms_displacement_by_axis_at_298_K_Å": {"Fe": {"a": 0.078, "b": 0.066, "c": 0.084}, "O": {"a": 0.097, "b": 0.074, "c": 0.091}, "F": {"a": 0.089, "b": 0.093, "c": 0.093}}}, "ground_state": {"method": "r²SCAN+U", "program": "dft", "energy_above_hull_meV_per_atom": 19, "magnetic_order": "antiferromagnetic"}, "notes_on_the_results": {"notes": ["The optical frequencies at Γ are without the shift of the longitudinal modes, which takes none above the highest.", "The zone's boundary is listed only where a wave doubles the cell. The softest mode there has 63% of its kinetic energy on Fe, 25% on O and 12% on F, and moves the atoms mostly along c. O moves furthest.", "The spectrum has no gap wider than 6 cm⁻¹.", "The forces are those of its calculated antiferromagnetic order at 0 K.", "The remaining notes are on the crystal's structure and ground state.", "Another structure of this formula, one from the Materials Project in space group P4_2/m, lies 17 meV per atom below the crystal."]}, "run_times": {"this_property": ["r²SCAN+U single point (12 atoms, 128 k-points, spin-polarised): 75 s on 4 vCPUs (Intel Xeon).", "r²SCAN+U single point, 68 runs (spin-polarised): from 14 s (12 atoms, 128 k-points) to 2.0 min (48 atoms, 32 k-points) on 16 vCPUs, summing to 55 min.", "PBEsol+U single point, 2 runs (12 atoms, spin-polarised): 14 s (64 k-points) and 32 s (270 k-points) on 4 vCPUs (Intel Xeon).", "PBEsol+U relaxation (12 atoms, 64 k-points, spin-polarised, 6 steps): 26 s on 4 vCPUs (Intel Xeon).", "PBEsol+U single point with band energies (12 atoms, 270 k-points, bands at 100 k-points, spin-polarised): 20 s on 16 vCPUs (Intel Xeon).", "PBEsol+U single point with band energies, 2 runs (12 atoms, 270 k-points, spin-polarised): 28 s (bands at 7 k-points) and 56 s (bands at 15 k-points) on 4 vCPUs (Intel Xeon).", "PBEsol+U DFPT permittivity and Born charges with their ground state (12 atoms, 96 k-points, further k-points of its own for the field's response, spin-polarised): 32 s on 16 vCPUs (Intel Xeon).", "phonopy, phonon spectrum and thermal properties from given force constants (12 atoms): 2 s on 4 vCPUs (AMD EPYC).", "phonopy, phonon density of states from given force constants (12 atoms): 2 s on 4 vCPUs (AMD EPYC).", "phonopy, phonon dispersion from given force constants (12 atoms): 2 s on 4 vCPUs (AMD EPYC).", "Together these used 15 vCPU-hours."]}}